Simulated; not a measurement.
{"formula": "NdScO3", "space_group": "Pnma", "property": "the elastic constants, and the bulk, shear and Young's moduli, in HSE06", "method": {"name": "small strains in HSE06, starting from the crystal as relaxed in HSE06", "program": "dft", "run_in": "HSE06", "as_run": ["The DFT code strained the relaxed crystal in HSE06. Its stresses are corrected for a coarse k-mesh by runs of r²SCAN."], "in_general": "The crystal is relaxed in HSE06, with D3 dispersion if its ground state is in HSE06+D3 or has layers, chains or molecules, and strained slightly along each independent direction, in its magnetic order. Each cell's atoms are relaxed on a coarse k-mesh, and r²SCAN's change of stress on a fine one corrects for that, except in magnetic, correlated or nearly gapless insulators. The moduli are Hill's means at 0 K. The DFT code relaxes the crystal and each strained cell's atoms, and gives the stresses. Our own scripts combine them and fit the constants.", "caveats": ["Our PAW files hold the 4f electrons of Nd in the core, as those of a trivalent ion, so its 4f moments and levels are left out unless a method treats that shell by name."]}, "notes": ["The DFT code strained the relaxed crystal in HSE06. Its stresses are corrected for a coarse k-mesh by runs of r²SCAN."], "values": {"bulk_modulus_in_HSE06_in_GPa": 174, "shear_modulus_in_HSE06_in_GPa": 90, "Young's_modulus_in_HSE06_in_GPa": 229}, "structure": {"cell": {"a": 5.791, "b": 8.008, "c": 5.569}, "sites": [["Nd", "4c", 0.056, 0.25, 0.4841], ["Sc", "4a", 0, 0, 0], ["O", "4c", 0.4587, 0.25, 0.6089], ["O", "8d", 0.2003, 0.5577, 0.6993]], "relaxed_in": "HSE06", "starting_structure": "a measured one from the Crystallography Open Database"}, "notes_on_the_results": {"notes": ["Elastic constants in GPa (atoms relaxed under strains of about 1%, x along a and y in the plane of a and b): C₁₁ = 294, C₁₂ = 116, C₁₃ = 127, C₂₂ = 260, C₂₃ = 114, C₃₃ = 299, C₄₄ = 90.9, C₅₅ = 86.0, C₆₆ = 109.", "A polycrystal, by Hill's mean: bulk modulus 174 GPa, shear modulus 89.6 GPa, Young's modulus 229 GPa, Poisson's ratio 0.28.", "Held at the hybrid's lattice and not its own, and with its atoms relaxed, r²SCAN gives a bulk modulus of 177 GPa and a shear modulus of 89.1 GPa."]}, "run_times": {"this_calculation": ["r²SCAN relaxation in a fixed cell for the elastic constants, 7 runs (20 atoms, 72 k-points): from 16 s (6 steps) to 42 s (5 steps) on 16 vCPUs, summing to 3.0 min.", "HSE06 relaxation in a fixed cell for the elastic constants, 6 runs (20 atoms, 18 k-points): from 1.8 min to 4.4 min (both of those: 4 steps) on 16 vCPUs, summing to 17 min.", "r²SCAN single point for the elastic constants, 12 runs (20 atoms): from 5 s (18 k-points) to 21 s (72 k-points) on 4 vCPUs, summing to 2.3 min.", "Together these used 5.5 vCPU-hours."]}}